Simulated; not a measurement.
{"formula": "SrAl2O4", "space_group": "P2_1", "property": "the gap and the moments in a hybrid functional", "method": {"name": "a hybrid functional, starting from the crystal as relaxed in r²SCAN", "program": "dft", "settings": {"hybrid": "PBE0"}, "run_in": "PBE0", "as_run": ["The DFT code calculated the crystal as relaxed in r²SCAN, with no atom moved, in PBE0, which has 25% exact exchange at every range, with the rest of exchange and correlation from PBE."], "in_general": "Bands and any moments are made self-consistent in the hybrid from the ground state's magnetic order, with atoms held and without spin–orbit coupling. The less a crystal screens, the more exact exchange it needs. In our tests against 125 nonmagnetic solids' measured gaps, HSE06 was mostly nearer where PBE0 gave under 5 eV, which averaged 0.5 too wide. PBE0 was nearer above. Beyond 6.5 eV both fell short. The DFT code gives the levels and the moments, and our own scripts find the band edges among them."}, "notes": ["The DFT code calculated the crystal as relaxed in r²SCAN, with no atom moved, in PBE0, which has 25% exact exchange at every range, with the rest of exchange and correlation from PBE."], "structure": {"cell": {"a": 5.164, "b": 8.808, "c": 8.445, "beta": 93.5}, "sites": [["Sr", "2a", 0.199, 0, 0.0303], ["Sr", "2a", 0.2516, 0.9929, 0.4898], ["Al", "2a", 0.2, 0.323, 0.32], ["Al", "2a", 0.2222, 0.3247, 0.7082], ["Al", "2a", 0.2713, 0.6547, 0.2], ["Al", "2a", 0.2883, 0.662, 0.8099], ["O", "2a", 0.0623, 0.1985, 0.8287], ["O", "2a", 0.0979, 0.8276, 0.7941], ["O", "2a", 0.1016, 0.5093, 0.7322], ["O", "2a", 0.1181, 0.275, 0.5131], ["O", "2a", 0.3439, 0.5027, 0.3282], ["O", "2a", 0.3541, 0.6064, 0.0082], ["O", "2a", 0.4083, 0.1769, 0.2687], ["O", "2a", 0.4369, 0.8218, 0.2639]], "relaxed_in": "r²SCAN", "starting_structure": "a measured one from the Crystallography Open Database"}, "values": {"band_gap_by_PBE0_in_eV": 6.69}, "notes_on_the_results": {"notes": ["Band gap (PBE0): 6.69 eV, indirect, from the zone-boundary point k = (0.5, 0, 0) to Γ. The least direct gap is 6.78 eV, at Γ. r²SCAN's own gap is 4.92 eV, and its least direct gap is 5.01 eV. Here k is in the reciprocal axes of the conventional cell."]}, "run_times": {"this_calculation": ["PBE0 single point with band energies (28 atoms, 16 k-points, bands at 4 k-points): 32 s on 16 vCPUs (AMD EPYC)."]}}